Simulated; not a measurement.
{"formula": "KZn4(BO3)3", "space_group": "P2/c", "property": "relaxed structure and ground state", "method": {"name": "RPBE", "program": "dft", "in_general": "The crystal is relaxed with density functional theory in a plane-wave PAW code, using RPBE, a GGA functional, with spin. DFT starts from a learned potential's guess (PET-MAD or PET-OMat) where that lies near the starting structure, and from the starting structure too where the guess goes far. A few collinear magnetic orders are tried wherever a moment survives, and the relaxation keeps the starting symmetry unless such an order lowers it. All this is at 0 K, for perfectly ordered crystals, without zero-point energy, spin–orbit coupling, a Hubbard U or long-range dispersion forces."}, "structure": {"cell": {"a": 7.124, "b": 5.093, "c": 13.045, "beta": 94.67}, "sites": [["K", "2e", 0, 0.1856, 0.25], ["Zn", "4g", 0.2093, 0.338, 0.5582], ["Zn", "4g", 0.4898, 0.1455, 0.124], ["B", "2f", 0.5, 0.6496, 0.25], ["B", "4g", 0.1861, 0.1468, 0.9535], ["O", "2f", 0.5, 0.3746, 0.25], ["O", "4g", 0.0322, 0.2354, 0.895], ["O", "4g", 0.2628, 0.1057, 0.4351], ["O", "4g", 0.2751, 0.2928, 0.0349], ["O", "4g", 0.4099, 0.2133, 0.668]], "relaxed_in": "RPBE", "starting_structure": "a measured one from the Crystallography Open Database", "before_relaxation": {"space_group": "P2/c", "cell": {"a": 6.882, "b": 4.994, "c": 12.575, "beta": 92.95}, "sites": [["K", "2e", 0, 0.2044, 0.25], ["Zn", "4g", 0.2083, 0.3351, 0.5602], ["Zn", "4g", 0.4894, 0.1532, 0.1239], ["B", "2f", 0.5, 0.6592, 0.25], ["B", "4g", 0.1901, 0.1554, 0.9513], ["O", "2f", 0.5, 0.3815, 0.25], ["O", "4g", 0.0417, 0.2567, 0.8897], ["O", "4g", 0.2575, 0.1056, 0.4347], ["O", "4g", 0.2755, 0.2961, 0.035], ["O", "4g", 0.4067, 0.204, 0.668]]}}, "values": {"volume_Å3_per_atom": 13.87, "density_g_per_cm3": 3.36, "formation_energy_eV_per_atom": -1.842, "band_gap_eV": 2.87, "least_direct_gap_eV": 2.91, "magnetic_order": "none"}, "measured": ["Measured at an unlisted temperature: a = 6.882 Å, b = 4.994 Å, c = 12.575 Å and β = 92.95° (Chen et al., Solid State Sciences, 2004; COD 1510922). The relaxed volume is 9.3% larger. In the measured cell, the relaxed fractional coordinates put every atom within 0.15 Å of its measured place."], "notes_on_the_results": {"notes": ["Relaxed KZn₄(BO₃)₃: space group P2/c, 34 atoms in the primitive cell, 13.87 Å³ per atom, 3.36 g/cm³", "Neighbours: K has 10 O (4 at 2.86 to 2.96 and 6 at 3.50 to 3.69 Å) [2 more O at 3.78 Å]. Zn1 and Zn2 have 4 O at 1.94 to 2.06 Å [ZnO₄ tetrahedron, angles 102 to 122°]. B1 and B2 have 3 O at 1.36 to 1.43 Å. O1, O4 and O5 have 1 B at 1.39 to 1.40 Å and 2 Zn at 1.97 to 2.04 Å. O2 has 1 B at 1.36 Å, 1 Zn at 1.94 Å (B–O–Zn 127°) and 2 K at 2.86 and 3.50 Å. O3 has 1 B at 1.43 Å, 2 Zn at 1.99 and 2.06 Å and 1 K at 2.96 Å. The shortest Zn–Zn distance is 3.24 Å, K–B 3.33 Å and K–Zn 3.87 Å.", "Formation energy: −1.842 eV per atom, from bcc K (space group Im-3m), hcp Zn (space group P6_3/mmc), α-rhombohedral B (space group R-3m) and O₂ molecules.", "Magnetism: no moments survive from a start with parallel spins.", "Band gap (RPBE): 2.87 eV, indirect, from the zone-boundary point k = (0.5, 0.5, 0) to Γ. The least direct gap is 2.91 eV, at Γ. Here k is in the reciprocal axes of the conventional cell."]}, "run_times": {"this_calculation": ["The learned potential PET-MAD, first guess at the structure, which DFT may not use (34 atoms): 19 s on 4 vCPUs (Intel Xeon).", "RPBE single point (34 atoms, 24 k-points, spin-polarised): 19 s on 4 vCPUs (AMD EPYC).", "RPBE single point (34 atoms, 80 k-points): 8 s on 16 vCPUs (AMD EPYC).", "RPBE relaxation (34 atoms, 24 k-points, 8 steps): 12 s on 16 vCPUs (AMD EPYC).", "RPBE single point with band energies, 3 runs (34 atoms, 24 k-points): from 6 s (bands at 15 k-points) to 8 s (bands at 56 k-points) on 16 vCPUs (AMD EPYC), summing to 21 s.", "Together these used 13 vCPU-minutes."]}}